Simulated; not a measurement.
{"formula": "La4CBiSb", "space_group": "Cmcm", "property": "magnetic ground state among collinear orders", "method": {"name": "r²SCAN+rVV10", "program": "dft", "known_error": "On metals with no moment on V to Ni or in an f shell in our tests, it told rightly whether a magnet has a net moment or is an antiferromagnet in 4 of 7, gave moments to 7 of 18 that have no magnetic order, and made weak magnets' moments several times too large. Its competing phases and elements may have used any of our builds. Put on one zero, their energies agreed within 0.13 meV per atom in nine of ten, but about one magnetic run in fifty ended in another state."}, "notes": ["The moments are spins alone, and a site's is that within a sphere whose radius is about 0.4 of its atom's shortest bond.", "A label such as La1 counts that element's sites, in the structure's order.", "The values with spin–orbit coupling rest on a further run, with no atom moved and the spins started along c. All the others leave it out.", "The polarisation is averaged over about 0.1 eV.", "r²SCAN+rVV10 can give a metal moments that are too large, or that the real one lacks, and can choose the wrong order."], "caution": "Some of these results are doubtful; see the notes after them.", "values": {"magnetic_order": "ferromagnetic", "kind_of_order_is_decided_in_this_method": true, "net_moment_μB_per_formula_unit": 1.16, "magnetisation_T": 0.063, "site_moments_μB": {"La1": 0.27, "La3": 0.06}, "spin_polarisation_at_fermi_level_percent": 8, "with_spin_orbit": {"sizes_of_spin_moments_μB": {"La": {"from": 0.02, "to": 0.28}}, "net_spin_moment_μB_per_formula_unit": 1.23}, "without_it_on_the_same_k_points": {"sizes_of_spin_moments_μB": {"La": {"from": 0.02, "to": 0.29}}, "net_spin_moment_μB_per_formula_unit": 1.24}, "list_of_orders": [{"order": "parallel spins", "energy_meV_per_magnetic_atom": 0}, {"order": "spins opposed in all of the La1–La1 pairs at 4.49 Å and none at 7.07 Å", "energy_meV_per_magnetic_atom": 14.8}, {"order": "spins opposed in none of the La1–La1 pairs at 4.49 Å and all at 7.07 Å", "energy_meV_per_magnetic_atom": 29}, {"order": "no moments", "energy_meV_per_magnetic_atom": 36}]}, "structure": {"cell": {"a": 7.071, "b": 17.331, "c": 7.056}, "sites": [["La", "4c", 0, 0.0803, 0.25], ["La", "4c", 0, 0.4139, 0.25], ["La", "8d", 0.25, 0.25, 0], ["C", "4c", 0, 0.2758, 0.25], ["Bi", "4c", 0, 0.6089, 0.25], ["Sb", "4c", 0, 0.8903, 0.25]], "relaxed_in": "r²SCAN+rVV10", "starting_structure": "a calculated one from the Alexandria database"}, "ground_state": {"method": "r²SCAN+rVV10", "program": "dft", "energy_above_hull_meV_per_atom": 52}, "notes_on_the_results": {"notes": ["By their coarse meshes of k-points, the list's energies can be several meV off.", "This is the lowest state found from ten collinear starts. The list's distances and energies, per magnetic atom, are from rougher runs with fewer k-points, on the structure relaxed from parallel spins. With the two compared states relaxed and with the full k-points, the best other state lies 11.2 meV per magnetic atom higher. Most of the moment lies outside the spheres of the atoms that count as magnetic, so these energies aren't couplings between those atoms' spins. The atoms that count as magnetic here are 1/4 of the La."]}}